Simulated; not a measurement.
{"formula": "K2Cu3FeF12", "space_group": "P-1", "property": "refractive index and optical absorption", "method": {"name": "r²SCAN+U by independent particles, moved to HSE06's gap, without excitons, local fields, phonons or spin–orbit coupling", "program": "dft", "known_error": "Our tests don't cover a spectrum that fails its checks."}, "notes": ["HSE06 can hold up moments and open a false gap in a compound that is really a metal, as many with one d electron or a mixed valence are.", "Coordinates of k are in the reciprocal axes of the conventional cell.", "The remaining notes are on the crystal's structure and ground state.", "r²SCAN+U can choose the wrong magnetic order, or give one to a crystal that really has none."], "caution": "Some of these results are doubtful; see the notes after them.", "structure": {"cell": {"a": 6.615, "b": 7.118, "c": 7.207, "alpha": 61.57, "beta": 87.74, "gamma": 62.91}, "sites": [["K", "2i", 0.4074, 0.646, 0.6996], ["Cu", "1a", 0, 0, 0], ["Cu", "1c", 0, 0.5, 0], ["Cu", "1d", 0.5, 0, 0], ["Fe", "1g", 0, 0.5, 0.5], ["F", "2i", 0.0421, 0.3722, 0.3016], ["F", "2i", 0.0856, 0.1651, 0.7373], ["F", "2i", 0.1248, 0.713, 0.9724], ["F", "2i", 0.302, 0.8795, 0.146], ["F", "2i", 0.3123, 0.4116, 0.5458], ["F", "2i", 0.3488, 0.2673, 0.0402]], "relaxed_in": "r²SCAN+U (U = 2.5 eV on Fe)", "starting_structure": "a guess, made by putting other elements into a known structure and scaling its cell"}, "values": {"refractive_index_at_589_nm": null, "onset_of_direct_absorption_at_1_per_μm_eV": null}, "ground_state": {"method": "r²SCAN+U", "program": "dft", "energy_above_hull_meV_per_atom": 18, "magnetic_order": "ferrimagnetic"}, "notes_on_the_results": {"notes": ["The unshifted direct gap is under 0.15 eV. The dipoles grow as one over that gap, and a shift doesn't shrink them, so the absorption near the edge can be far too high. So none of the figures in these notes is given as a value.", "Optical spectrum by independent particles, in the DFT code with r²SCAN+U, without excitons, local fields, phonons or spin–orbit coupling. Every transition is moved up by 1.16 eV, which makes the least direct gap 1.23 eV, as in HSE06. That is also its band gap.", "The transition across r²SCAN+U's least direct gap, at the zone-boundary point k = (0.5, 0.5, 0), is weak: its Kane energy 2|p|²/m is 0.15 eV, as a mean over polarisations. No transition at that point up to 3.0 eV higher has a mean Kane energy of 1 eV. But absorption is strong just above that gap, from transitions at other k-points, so this one doesn't describe the edge, which is given no Kane energy.", "Averaged over polarisations, absorption reaches 1 per μm (10⁴ cm⁻¹) at 1.23 eV, which is at the band gap of 1.23 eV, and 10 per μm at 1.23 eV. At 589 nm (2.10 eV) it is 1.2 per μm.", "Some polarisation reaches 1 per μm at 1.23 eV, and at 1.34 eV all of them do, a spread of 0.11 eV. The first polarisation lies at 3° from b and the last at 47° from c, 89° apart.", "Up to 8 eV, the mean ε₂, smoothed by 0.1 eV, has 6 peaks, of which the lowest in energy and the most prominent are 18 at 1.3 eV, 1.2 at 2.5 eV, 1.2 at 3.6 eV and 1.4 at 6.3 eV.", "With the ions held, the mean permittivity is 5.36 in the static limit, for a long-wave index of 2.32 and a birefringence of 1.654. At 589 nm the mean refractive index is 1.00 (0.06 along b, 1.66 nearly perpendicular to the ab plane and 1.81 at 28° from a), with a birefringence of 1.751. That photon's energy lies above the direct gap, so the index there is the real part of a complex one, and can change fast with the wavelength. The mean index rises by 0.9796 from 656 to 486 nm, for an Abbe number of 0.0, which doesn't count, since the crystal absorbs at or near those wavelengths.", "Sunlight (AM1.5G) offers 38.8 mA/cm² above the band gap of 1.23 eV, of which a film 500 nm thick on a mirror, with no reflection at its front, absorbs 37.2. With only the radiative loss of a perfect absorber with that gap, the film's efficiency would be 31.8%.", "The shift exceeds the gap that it corrects, so the strength of the absorption near the edge is uncertain. In a magnet one shift for all transitions is crude, and those within an ion's own shell, which colour many such crystals, are missing.", "The remaining notes are on the crystal's structure and ground state.", "The crystal's relaxation began in space group R-3m with 18 atoms in the primitive cell, and didn't keep that symmetry.", "The crystal has moments on Cu, which has no U, and in our tests on such compounds so narrow a gap in r²SCAN+U was typically a seventh of HSE06's."]}, "run_times": {"this_property": ["HSE06 single point with band energies (18 atoms, 36 k-points, bands at 6 k-points, spin-polarised): 78 s on 16 vCPUs (Intel Xeon).", "r²SCAN+U single point with independent-particle optics (18 atoms, 392 k-points, 150 bands, k·p interpolation between the k-points, spin-polarised): 4.3 min on 16 vCPUs (Intel Xeon).", "r²SCAN+U single point with independent-particle optics (18 atoms, 392 k-points, 1 k-point for the optics, 27 empty bands, spin-polarised): 3.8 min on 16 vCPUs (Intel Xeon).", "Together these used 2.5 vCPU-hours."]}}